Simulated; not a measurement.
{"formula": "La2YSb3", "space_group": "Immm", "property": "Mössbauer parameters", "of": {"nucleus": "121Sb"}, "method": {"name": "r²SCAN+rVV10", "program": "dft", "known_error": "In our tests its isomer shifts missed 16 measured ones by 0.5 mm/s on average, and its quadrupole couplings missed 83 measured ones of various elements, three of them Sb's, by 10% in the median."}, "notes": ["The parameters are for atoms at rest. Velocities are for the γ ray of 37.13 keV. The coupling is eQVzz, for the ground level's tabulated quadrupole moment Q of −543 mb (Stone, IAEA, INDC(NDS)-0833, 2021). A site's number counts its element's sites in the structure's order.", "The isomer shift is against InSb, from the density at the nucleus by a straight line that is fitted to the measured shifts of 16 sites. In our tests that line put InSb itself at +0.47 mm/s, and not at zero. How well it ranks similar crystals hasn't been tested.", "Spin–orbit coupling is left out, which can move the gradients at and beside Sb. In our tests it moved some heavy elements' by next to nothing, and Bi's in Bi₂Se₃ by over half."], "caution": "The crystal's structure or ground state is in some doubt; see the notes after the results.", "structure": {"cell": {"a": 4.535, "b": 6.434, "c": 13.597}, "sites": [["La", "4i", 0, 0, 0.3319], ["Y", "2a", 0, 0, 0], ["Sb", "2d", 0.5, 0, 0.5], ["Sb", "4j", 0.5, 0, 0.1595]], "relaxed_in": "r²SCAN+rVV10", "starting_structure": "a calculated one from the Alexandria database"}, "values": {"sites": {"Sb1": {"isomer_shift_mm_per_s": 1.16, "quadrupole_coupling_mm_per_s": -2.75, "Vzz_1e21_V_per_m2": 6.26, "asymmetry": 0.11, "Vzz_axis": "along b (towards a neighbouring Y)"}, "Sb2": {"isomer_shift_mm_per_s": 1.17, "quadrupole_coupling_mm_per_s": 1.01, "Vzz_1e21_V_per_m2": -2.3, "asymmetry": 0.14, "Vzz_axis": "along b (towards a neighbouring La)"}}, "mean_isomer_shift_mm_per_s": 1.17}, "ground_state": {"method": "r²SCAN+rVV10", "program": "dft", "energy_above_hull_meV_per_atom": 16, "magnetic_order": "none"}, "notes_on_the_results": {"notes": ["By Löwdin's projections, Sb1's valence shell holds 1.55 s and 3.94 p electrons, of which the p orbital along the axis of Vzz holds 1.33 electrons, and the two across it 1.30 each on average; Sb2's valence shell holds 1.55 s and 3.95 p electrons, of which the p orbital along the axis of Vzz holds 1.31 electrons, and the two across it 1.32 each on average. These counts move charge from anions to cations, so they compare only between sites with like neighbours, and to about 0.03 electron. In our tests an imbalance of under 0.2 electron followed the gradient poorly. In a few test crystals an s electron was worth about −19 mm/s of shift, and a p electron +1.", "The remaining notes are on the crystal's structure and ground state.", "Another structure of this formula, one from OQMD in space group P-3m1, lies 9 meV per atom below the crystal."]}, "run_times": {"this_property": ["r²SCAN+rVV10 single point with electric field gradients, 2 runs (6 atoms): 12 s (1,944 k-points) and 12 s (960 k-points) on 16 vCPUs.", "r²SCAN+rVV10 single point (6 atoms, 480 k-points): 31 s on 4 vCPUs (AMD EPYC).", "Together these used 8.5 vCPU-minutes."]}}